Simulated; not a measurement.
{"formula": "Mo2Cr3C2", "space_group": "C2/m", "property": "phonon-limited electrical resistivity", "method": {"name": "An attempt at harmonic phonons and their coupling to each spin's electrons by linear response in PBEsol, without spin–orbit coupling", "program": "dft", "known_error": "It leaves out magnons and disorder of the spins, and in our tests it gave 0.24 to 0.79 times the measured resistivities of seven magnets that are ordered at 300 K, and Fe's current a polarisation of 21%, against 77% measured in a film (arXiv:2412.20531)."}, "notes": ["It's in PBEsol since we don't run r²SCAN's linear response on magnets.", "The remaining notes are on the crystal's structure and ground state.", "r²SCAN puts the magnetic metals Cr, Fe and Co too low in energy beside many of their compounds, so one that has been made can seem unstable, most of all where that element is among its competing phases."], "caution": "The crystal's structure or ground state is in some doubt; see the notes after the results.", "structure": {"cell": {"a": 8.468, "b": 2.852, "c": 6.698, "beta": 114.85}, "sites": [["Mo", "4i", 0.3375, 0, 0.2093], ["Cr", "2a", 0, 0, 0], ["Cr", "4i", 0.125, 0, 0.4391], ["C", "4i", 0.3591, 0, 0.7624]], "relaxed_in": "r²SCAN", "starting_structure": "a calculated one from the Alexandria database"}, "values": {"resistivity_300K_microohm_cm": null}, "ground_state": {"method": "r²SCAN", "program": "dft", "energy_above_hull_meV_per_atom": 139, "magnetic_order": "ferromagnetic", "kind_of_order_is_decided_in_this_method": false}, "notes_on_the_results": {"notes": ["No value is given. PBEsol loses its moments, so the response would be of another state than the ground state's. Either state may be the real one.", "The remaining notes are on the crystal's structure and ground state.", "The magnetic order is undecided, since the lowest states are too close to rank with confidence. DFT often gives a metal weak moments that the real one lacks, so this one's may not be real."]}, "run_times": {"this_property": ["PBEsol single point, 2 runs (7 atoms): 8 s (120 k-points, spin-polarised) and 21 s (1,152 k-points) on 4 vCPUs (Intel Xeon).", "PBEsol single point (7 atoms, 1,152 k-points, spin-polarised): 8 s on 16 vCPUs (AMD EPYC).", "PBEsol relaxation (7 atoms, 525 k-points, 7 steps): 10 s on 16 vCPUs (Intel Xeon).", "Together these used 6.7 vCPU-minutes."]}}